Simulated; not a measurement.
{"step": "H2O* → OH* + H*", "covered_by": "O*, 12 in the cell, or 10.7 a nm²", "face": "Mo(110)", "about": "Part of a network of reactions for the thermal atomic layer deposition of Mo on itself. The slab was cut from the crystal at rev-vdW-DF2's lattice (a = 3.149 Å), and is 6.7 Å thick, with its lowest 50% of atoms held. In rev-vdW-DF2's tests of this slab with Cl, CO and an adatom, a finer k-mesh than the energies' moved an energy of adsorption by up to 0.03 eV (1.5%), a wider cell (where the site was the same) by 0.02 eV (0.8%), and more held layers by 0.02 eV (0.9%), where the percentages are of those energies' mean size. ", "method": "Plane-wave PAW DFT in our DFT code. rev-vdW-DF2 made the structures and vibrations, from starts that learned potentials proposed, and r²SCAN+rVV10, optB88-vdW and RPBE are single points on those structures. optB88-vdW is close kin to rev-vdW-DF2, so their agreement shows little. RPBE has no dispersion, so it binds large fragments too weakly, to the slab and to each other. A star marks what is adsorbed. Energies are electronic, with no zero-point energy unless they say so. PET-MAD ran with D3 dispersion. The slab is Mo64, with its lowest 32 atoms held, in a cell of 1.12 nm² by 22.5 Å, with a dipole correction. Its k-mesh is 2×2 shifted for structures and 3×3 for energies, which are extrapolated from a Gaussian smearing of 0.2 eV. Each energy had a search for lower electronic states. rev-vdW-DF2's also tested for a magnet, and the other methods have spin only where it found one. In a bond or a structure the slab's atoms are marked (s) and the layer's (l), and z is from the slab's highest atom under the layer alone. Atoms count as bonded within 1.22 times the sum of their covalent radii plus 0.1 Å, and hollows of different stacking aren't told apart. Wavenumbers are with the slab held still, so by the reduced mass the stretch of a bond to one of its atoms is too low, by up to about half where that atom is much the lighter. The layer is held still too, so the stretch of a heavy atom's bond to one of its light atoms can be several times too low. The layer's copies are spectators, and whatever the equation names is added to them. Every structure has that same count, which stay whole on the slab but are arranged anew, and its energy is taken against the layer alone, as its own search arranged it, which needn't be the lowest way. What is added can squeeze the spectators into the rest of a small cell, which can cost more than on a wide face at this coverage. Only a metal atom that is added, bare or in a complex, may bond to spectators, and not if one of its ligands is their like. Any other bond to one counts as another species, and so as another step. Whether such a layer would form, or last at a process's temperature, isn't tested here. Each reactant and product is at its lowest found, in a cell of its own with the whole layer.", "the_layer_alone_in_rev-vdW-DF2": {"copies_by_their_bonds": {"O to 3 Mo": 11, "O to 4 Mo": 1}}, "search": "The learned potential PET-MAD began 18 scans and 40 guesses with the bonds half made, tried tops in 96 further arrangements of the spectators, and refined the lowest. DFT tried 3 of its lowest paths, and a lower one may exist. Moves between sites, of the spectators too, are taken to be faster than the step.", "known_errors": ["Against 15 barriers of small molecules on Ru, Rh, Ir and NiAl, derived from measurements (three are those of functionals that match molecular beams, one of them RPBE), the mean absolute error was 0.41 eV (46% of the mean size) in rev-vdW-DF2, 0.50 (55%) in r²SCAN+rVV10, 0.35 (39%) in optB88-vdW and 0.16 (18%) in RPBE. On average rev-vdW-DF2 put the 7 from the gas 0.56 eV (77%) too low, the 5 splittings on the surface 0.29 eV (31%) too low and the 3 recombinations 0.28 eV (22%) too high. In rev-vdW-DF2, 29 differences between them of over 0.2 eV (0.87 on average) were 58% off, and 86% had the right sign. So rev-vdW-DF2 missed our pass mark (0.2 eV and 25%, with differences under 50% off and 85% right in sign). RPBE met it. Trends between faces are barely tested. No measured case had a halogen, a precursor or a large ligand, or was on Mo or a silicide.", "That check is of clean faces. Among spectators only two values were checked, water's binding among O on Ru and CO's barrier to burning among O on Rh (with 0.44 of a layer, against the measured 0.5), and the mean absolute error was 0.18 eV (20% of the mean size) in rev-vdW-DF2, 0.33 (37%) in r²SCAN+rVV10, 0.18 (21%) in optB88-vdW and 0.27 (30%) in RPBE. These are too few for a pass.", "A lower arrangement may exist. A fragment that is no step's reactant has seldom had such a start.", "Of 161 random states and tops on covered faces, a search twice as long from another seed found one lower by over 0.1 eV for 29 (18%), by 1.12 eV at most, and only a higher one for 25. It found one for 1 of the 2 that had none.", "In 14 random cases with no spin in the narrower cells, VASP's r²SCAN+rVV10 gave the saddles' heights over their two ends within 0.008 eV of this program's on average (1.0% of their mean size), and 0.04 eV at worst."], "outcome": "The top is a saddle that was converged on DFT's forces, with a negative curvature along its mode. DFT relaxations from its two sides gave the structures before and after it. Those could stop at 0.05 eV/Å, so either may be a shelf and no true minimum.", "top_above_the_reactants_eV": {"covered": {"rev-vdW-DF2": 0.76, "r²SCAN+rVV10": 0.81, "optB88-vdW": 0.83, "RPBE": 0.85, "range": "0.09 eV, 11% of their mean size (0.07 eV without RPBE)"}, "clean": {"rev-vdW-DF2": 0.37, "r²SCAN+rVV10": 0.37, "optB88-vdW": 0.4, "RPBE": 0.54}}, "top_above_the_free_molecule_eV": {"covered": {"rev-vdW-DF2": -0.02, "r²SCAN+rVV10": -0.14, "optB88-vdW": 0.01, "RPBE": 0.67, "range": "0.81 eV, 386% of their mean size (0.15 eV without RPBE)", "signs": "differ, but only by RPBE's"}, "clean": {"rev-vdW-DF2": -0.31, "r²SCAN+rVV10": -0.43, "optB88-vdW": -0.28, "RPBE": 0.25}}, "top_above_the_products_eV": {"covered": {"rev-vdW-DF2": 1.76, "r²SCAN+rVV10": 1.88, "optB88-vdW": 1.77, "RPBE": 1.64, "range": "0.24 eV, 14% of their mean size (0.12 eV without RPBE)"}, "clean": {"rev-vdW-DF2": 1.81, "r²SCAN+rVV10": 1.95, "optB88-vdW": 1.86, "RPBE": 1.71}}, "reaction_energy_eV": {"covered": {"rev-vdW-DF2": -1.0, "r²SCAN+rVV10": -1.07, "optB88-vdW": -0.94, "RPBE": -0.8, "range": "0.27 eV, 28% of their mean size (0.13 eV without RPBE)", "signs": "agree"}, "clean": {"rev-vdW-DF2": -1.43, "r²SCAN+rVV10": -1.58, "optB88-vdW": -1.45, "RPBE": -1.17}}, "rise_of_the_top_from_the_clean_face_eV": {"rev-vdW-DF2": 0.29, "r²SCAN+rVV10": 0.28, "optB88-vdW": 0.29, "RPBE": 0.42, "range": "0.14 eV, 44% of their mean size (0.01 eV without RPBE)", "signs": "agree"}, "rates": {"about": "By transition-state theory, at kT/h over the highest in free energy of the top and the two sides, with no tunnelling, diffusion or count of equivalent paths. Where two fragments meet, a constant is per site, and is to be multiplied by both coverages. The adsorbate's atoms vibrate harmonically on a rigid slab, with imaginary modes and those under 50 cm⁻¹ raised to that, which understates the entropy of what is loosely bound. They leave out the layer's own vibrations and the entropy of its arrangements.", "°C": [200, 300, 400], "forward": {"rev-vdW-DF2_zero_point_change_to_the_top_eV": -0.16, "rev-vdW-DF2_prefactor_over_the_top_at_300_°C_per_s": "3.1e+12", "log10_rate_constant_per_s": {"rev-vdW-DF2": [6.1, 7.3, 8.1], "r²SCAN+rVV10": [5.6, 6.8, 7.7], "optB88-vdW": [5.4, 6.7, 7.6], "RPBE": [5.2, 6.5, 7.4], "range": [0.9, 0.8, 0.7], "range_without_RPBE": [0.7, 0.6, 0.5]}}, "backward": {"rev-vdW-DF2_zero_point_change_to_the_top_eV": -0.06, "rev-vdW-DF2_prefactor_over_the_top_at_300_°C_per_s": "1.6e+13", "log10_rate_constant_per_s": {"rev-vdW-DF2": [-5.0, -1.8, 0.5], "r²SCAN+rVV10": [-6.3, -2.8, -0.4], "optB88-vdW": [-5.1, -1.8, 0.5], "RPBE": [-3.8, -0.7, 1.4], "range": [2.5, 2.1, 1.8], "range_without_RPBE": [1.3, 1.0, 0.9]}}, "from_the_gas": {"about": "Of an ideal gas that is trapped at every collision, and then either leaves or takes this step, on 15 sites a nm². It assumes a free way to where the path begins, which may be a ready hole in the layer, so the real chance may be orders of magnitude lower.", "collisions_per_site_and_s_at_10_Pa": [19000.0, 17000.0, 16000.0], "log10_chance_per_collision_if_the_way_in_is_free": {"rev-vdW-DF2": [-2.3, -2.4, -2.5], "r²SCAN+rVV10": [-1.0, -1.4, -1.6], "optB88-vdW": [-2.6, -2.7, -2.7], "RPBE": [-9.7, -8.5, -7.7], "range": [8.7, 7.1, 6.1], "range_without_RPBE": [1.6, 1.3, 1.1]}}}, "in_rev-vdW-DF2": {"apart": {"H2O*": "O to 2 Mo", "H*": "H to 2 Mo", "OH*": "O to 3 Mo"}, "along_the_path": {"before": {"eV_against_the_top_on_the_structures_mesh": -0.75, "parting_O1–H3_Å": 0.98, "bonded": "O to 2 Mo"}, "top": {"eV_against_the_top_on_the_structures_mesh": 0.0, "parting_O1–H3_Å": 1.27, "bonded": "O to 2 Mo; H to 1 Mo"}, "after": {"eV_against_the_top_on_the_structures_mesh": -1.71, "parting_O1–H3_Å": 2.72, "bonded": "O to 3 Mo; H to 3 Mo"}}, "at_the_top": {"bonds_to_the_slab_Å": {"O1–Mo(s)": [2.24, 2.3], "H3–Mo(s)": [1.94]}, "own_bonds_Å": {"O1–H2": 0.99}, "bader_charge_e": -0.28, "bader_charges_e": {"O1": -1.06, "H2": 0.59, "H3": 0.18}, "work_function_eV": {"the_layer_alone": 6.05, "with_it": 5.73}, "wavenumbers_cm-1": "1380i 185 276 385 601 641 1004 1364 3463", "to_the_nearest_spectators_Å": ["H3–O(l) 2.39", "O1–O(l) 2.59", "O1–O(l) 2.87"], "structure_Å": "O1 0.00 0.00 1.65; H2 -0.66 -0.31 2.31; H3 0.91 -0.85 1.40; Mo(s) -0.12 -1.45 -0.13; Mo(s) -1.03 1.15 0.03; O(l) 2.97 0.30 1.01; O(l) -2.52 0.21 1.09; O(l) -1.58 -2.32 1.06"}}, "doubts": ["The barrier to getting through the layer from the gas has no estimate here, and may be what limits this step."], "notes_on_the_results": {"doubts": ["The top is taken against the reactant's rearranged layer too."]}, "run_times": ["a search for a fragment's layers with the learned potential PET-MAD (89 atoms): 1,288 s on 16 vCPUs (AMD EPYC).", "anneals by molecular dynamics, and relaxations with a learned potential, and not DFT (76 atoms): 125 s on one shared H100.", "relaxations with a learned potential, and not DFT (76 atoms): 2 s on one shared H100.", "rev-vdW-DF2 relaxation of a slab in our DFT code, 5 runs (76 atoms): 40 to 71 s each on 16 vCPUs (AMD EPYC).", "rev-vdW-DF2 single point on a slab in our DFT code, with a search for lower electronic states, 5 runs (76 to 79 atoms): 17 to 374 s each on 16 vCPUs (AMD EPYC).", "a search for a fragment's poses with the learned potential PET-MAD (67 atoms): 46 s on 16 vCPUs (AMD EPYC).", "a search for a step's saddles with the learned potential PET-MAD, 2 runs (67 to 79 atoms): 572 to 608 s each on 16 vCPUs (AMD EPYC).", "a search for a fragment's poses among spectators with the learned potential PET-MAD (79 atoms): 164 s on 16 vCPUs (AMD EPYC).", "rev-vdW-DF2 search for a saddle and its ends in our DFT code, with the learned potential PET-MAD choosing the steps (79 atoms): 626 s on 16 vCPUs (AMD EPYC).", "r²SCAN+rVV10 single point on a slab in our DFT code, with a search for lower electronic states, 3 runs (76 to 79 atoms): 117 to 214 s each on 16 vCPUs (AMD EPYC).", "optB88-vdW single point on a slab in our DFT code, with a search for lower electronic states, 3 runs (76 to 79 atoms): 35 to 48 s each on 16 vCPUs (AMD EPYC).", "RPBE single point on a slab in our DFT code, with a search for lower electronic states, 3 runs (76 to 79 atoms): 31 to 135 s each on 16 vCPUs (AMD EPYC, Intel Xeon).", "rev-vdW-DF2 force constants of an adsorbate by finite differences in our DFT code (79 atoms): 319 s on 16 vCPUs (AMD EPYC)."]}